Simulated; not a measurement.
{"formula": "AgBi2InS5", "space_group": "Cmc2_1", "property": "point defect", "of": {"defect": "Sn on In's site"}, "method": {"name": "DD-RSH-CAM supercell at one k-point, with the atoms held where r²SCAN left them after a search in PBEsol, and corrected for its size", "program": "VASP 6.6.1, with our DFT code for the band gap and the permittivities, and pydefect 0.10.1 for the correction", "known_error": "Seventeen donors' levels were 0.19 eV from measured ones on average, but the six deeper than 0.1 eV were 0.4 off and the worst 1.7."}, "notes": ["Charges from +1 to −1 were calculated, in a supercell of 54 atoms whose images lie 10.6 Å apart. There, at one mean-value k-point, away from Γ, VASP relaxed eleven defect structures with PBEsol, and then, with r²SCAN, the best at each charge that the defect held. A relaxation stops, often at its first step in the second functional, once it is predicted to gain under 4 meV more in the first or 8 meV in the second, and that gain is counted. One that runs out of steps may have up to 50 meV left. The size correction (after Kumagai and Oba) uses a static permittivity of 16 to 84 by axis.", "Only the nearest neighbours are listed, so longer bonds may be left out.", "The remaining notes are on the crystal's structure and ground state.", "r²SCAN puts Cu's and Ag's filled d levels too high, so such a compound's gap is typically 0.6 to 1.1 eV too narrow, and can close.", "With spin–orbit coupling a gap in r²SCAN is usually too narrow, so it needn't be nearer the real one than the gap without."], "caution": "Some of these results are doubtful; see the notes after them.", "structure": {"cell": {"a": 3.923, "b": 17.691, "c": 12.714}, "sites": [["Ag", "4a", 0, 0.0124, 0], ["Bi", "4a", 0, 0.347, 0.2778], ["Bi", "4a", 0, 0.4047, 0.7338], ["In", "4a", 0, 0.2937, 0.9828], ["S", "4a", 0, 0.0033, 0.6972], ["S", "4a", 0, 0.1453, 0.924], ["S", "4a", 0, 0.2064, 0.329], ["S", "4a", 0, 0.2192, 0.6136], ["S", "4a", 0, 0.4347, 0.9328]], "relaxed_in": "r²SCAN", "starting_structure": "a calculated one from the Alexandria database"}, "values": {"host_band_gap_eV": 2.04, "stable_charges": [1, -1], "transition_levels": [{"charges": "+1/-1", "above_valence_band_eV": 1.25, "below_conduction_band_eV": 0.79}]}, "ground_state": {"method": "r²SCAN", "program": "our DFT code", "energy_above_hull_meV_per_atom": 46, "magnetic_order": "none"}, "notes_on_the_results": {"notes": ["VASP then ran DD-RSH-CAM on three of the defect's structures and on the perfect cell, with the atoms held. Those are the states that were stable in r²SCAN or might become so, and the hybrid hasn't tested any other charge. The valence-band top is the perfect cell's highest level, moved by r²SCAN's step from its k-point to the true top, and the gap of 2.0 eV is DD-RSH-CAM's by our DFT code. These values leave out spin–orbit coupling, which narrows the ground state's gap by 0.33 eV. DD-RSH-CAM's share of exact exchange falls from 100% at short range to 11% at long range, which is the inverse of the crystal's electronic permittivity, and is half way between at 0.4 Å.", "As the Fermi level rises through the gap, the defect's charge goes from +1 to −1. (+1/−1) lies 1.25 eV above the valence-band top and 0.79 eV below the conduction-band bottom. It takes more than one electron at once (negative U), and there the charge 0 lies 0.14 eV higher.", "Counting from the valence-band top, the study from r²SCAN's energies, in HSE06's gap of 1.9 eV, has (+1/−1) at 1.08 eV. That puts (+1/−1) 0.78 eV below HSE06's conduction-band bottom.", "At a charge of +1, it has 6 S at 2.52 to 2.71 Å, where In had 6 S at 2.57 to 2.77 Å. At a charge of −1, it has 6 S at 2.73 to 2.97 Å, where In had 6 S at 2.57 to 2.77 Å.", "Not every starting structure settled in the search for a distortion that traps an electron at a charge of +1, so a lower state at a charge of 0 may have been missed."]}, "run_times": {"this_property": ["Our DFT code, r²SCAN DFPT permittivity and Born charges with their ground state (18 atoms, 81 k-points, further k-points of its own for the field's response): 50 s on 16 vCPUs (AMD EPYC).", "Our DFT code, RPA@r²SCAN dielectric matrix at one q-point with its ground state (18 atoms, 3 k-points, 1,841 empty bands, 150 eV screening cutoff): 3.1 min on 16 vCPUs (Intel Xeon).", "Our DFT code, DD-RSH-CAM single point (18 atoms, 60 k-points): 3.8 min on 32 vCPUs (Intel Xeon).", "Our DFT code, DD-RSH-CAM's screened stand-in single point with band energies (18 atoms, 60 k-points, bands at 3 k-points): 4.3 min on 32 vCPUs (Intel Xeon).", "Our DFT code, r²SCAN single point (18 atoms, 24 k-points): 15 s on 4 vCPUs (AMD EPYC).", "Our DFT code, HSE06 single point with band energies (18 atoms, 60 k-points, bands at 3 k-points): 4.1 min on 32 vCPUs (Intel Xeon).", "Our DFT code, r²SCAN single point with band energies (18 atoms, 81 k-points, bands at 4 k-points): 27 s on 4 vCPUs (AMD EPYC).", "Our DFT code, r²SCAN DFPT Γ-point phonons, permittivity and Born charges with their ground state (18 atoms, 81 k-points, further k-points of its own for the field's response): 2.9 min on 16 vCPUs (AMD EPYC).", "Our DFT code, r²SCAN DFPT Γ-point phonons with their ground state (18 atoms, 240 k-points): 4.5 min on 16 vCPUs (AMD EPYC).", "pydefect, finite-size charge corrections, 12 runs: 2 to 5 s each on 4 vCPUs, summing to 33 s.", "Its runs, timed or not, include those on the perfect crystal, and the semilocal search for the defect's structures."]}}